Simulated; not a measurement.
{"material": "amorphous Si₀.₉Mg₀.₁O₁.₉ on SiGe₃", "family": "amorphous insulators on silicon, germanium and other cubic channels", "design": {"channel": "SiGe3", "host": "Si", "guest": "Mg", "share": 0.1, "nitrogen": 0}, "what": "one periodic stack of amorphous Si₀.₉Mg₀.₁O₁.₉ and SiGe₃(001), with two interfaces", "formula": "Mg5Ge64O107Si67", "method": "A stack is periodic, with two abrupt interfaces on SiGe₃(001), and has no native oxide, interlayer, hydrogen or fixed charge. The insulator has just enough extra anions to take the electrons of the faces' cut bonds. The channel is an unstrained, ordered cell of eight atoms, and not a random alloy. The insulator was melted and quenched between the faces by the learned potential PET-MAD, with every mass set to 25 u, under restraints that keep the channel whole, its back bonds free of anions, the anions apart and the film unpolarised. Then r²SCAN relaxed it for up to about eight steps at one k-point, with the channel's inner planes held, and lined up the two sides by the potentials at their atoms. The insulator's edges are medians over 6 cells of the glass alone, which PET-MAD quenched and r²SCAN relaxed. They are from PBE0 with 1/ε∞ of exact exchange, in one snapshot of PET-MAD's zero-point and 300 K vibrations. The channel's edges are HSE06's at r²SCAN's lattice, with the valence edge raised as spin–orbit coupling raises r²SCAN's. The code is our DFT code, but for the channel's lattice and spin–orbit shift and the glass's ε∞, which are VASP's.", "check_against_measurements": {"summary": "This method failed its check, against internal photoemission from one group on 12 channels and photoemission from seven groups on silicon. Between channels, a change in the insulator's conduction edge over the channel's valence edge was 0.68 eV off (root mean square), where 0.5 was allowed and predicting no change gives 0.70. A change of insulator was 0.69 eV off for electrons, against 0.64, and 0.87 for holes, against 0.92. Without silica, both were about twice as far off as predicting no change. Against internal photoemission, the conduction edges of insulators other than silica lay 0.5 eV too low on silicon, on average, and 0.5 eV too high on germanium. Barriers for holes were 0.7 eV too high on average, and Al₂O₃'s and HfO₂'s on silicon 0.9 to 2.3 eV too high. Nine of the alloy channels weren't compared, SiGe among them. The channel's gap, which the barrier for electrons subtracts, is unchecked, as are the density, the permittivity and the bonds.", "properties": {}}, "caveats": ["The potential feels no long-range field, and it sets where the ions near the interface end up, and so the interface's dipole. Melting eight pairs again in r²SCAN moved their mean barriers by up to 0.7 eV, and the standard errors leave that out.", "A stack has a gap if r²SCAN gives it over 0.3 eV at its one k-point. The others are averaged in, and the mean is unsound if they are the majority.", "By our own rule, a cell is partly crystallised if its cations' strongest Bragg peak is over half a perfect crystal's. Glassy ones have 0.15 to 0.4 of it, and some lie between.", "The hybrid's gaps of these glasses can miss those of real films by about 2 eV either way. Silica's is 9.9 eV against a measured 8.9 (Afanas'ev and Stesmans, 2000)."], "this_stack": {"electron_barrier_ev": 3.583, "hole_barrier_ev": 4.467, "r2scan_gap_at_one_k_point_ev": 0.309}, "mean_of_all_stacks": {"electron_barrier_ev": 3.757, "hole_barrier_ev": 4.295, "percent_with_a_gap": 50.0}, "partly_crystallised": false, "strongest_bragg_peak_of_the_cations": 0.152, "mean_atom_of_the_channel_faces": {"bonds_to_insulator_anions": 1.938, "bonds_to_insulator_cations": 0.0, "bonds_along_the_face": 0.0, "share_with_under_four_bonds": 0.188}, "largest_force_left_ev_angstrom": 0.108, "quench_ps": 13.8, "structure_from_learned_potential": {"lattice_angstrom": [[11.229, 0.0, 0.0], [0.0, 11.229, 0.0], [0.0, 0.0, 33.164]], "sites_fractional": [["Ge", 0.0395, 0.9975, 0.4253], ["Ge", 0.2035, 0.2479, 0.4311], ["Ge", 0.9543, 0.4929, 0.4435], ["Ge", 0.2865, 0.7789, 0.4072], ["Ge", 0.4776, 0.9851, 0.4061], ["Ge", 0.8009, 0.2589, 0.4192], ["Ge", 0.5291, 0.5166, 0.4222], ["Ge", 0.713, 0.7537, 0.4246], ["Ge", 0.3569, 0.1467, 0.3821], ["Ge", 0.384, 0.6117, 0.3765], ["Ge", 0.8895, 0.1033, 0.3805], ["Ge", 0.8766, 0.6332, 0.3887], ["Si", 0.1078, 0.3922, 0.3847], ["Si", 0.1408, 0.8891, 0.3731], ["Si", 0.649, 0.3774, 0.3821], ["Si", 0.6218, 0.8714, 0.372], ["Si", 0.2566, 0.0152, 0.3357], ["Si", 0.2442, 0.4914, 0.3398], ["Si", 0.7515, 0.9987, 0.3378], ["Si", 0.7584, 0.5087, 0.3409], ["Ge", 0.005, 0.2513, 0.3405], ["Ge", 0.0032, 0.7534, 0.341], ["Ge", 0.5066, 0.2575, 0.3417], ["Ge", 0.5001, 0.7444, 0.3346], ["Ge", 0.1264, 0.1236, 0.2963], ["Ge", 0.3736, 0.3764, 0.2963], ["Ge", 0.1264, 0.6236, 0.2963], ["Ge", 0.3736, 0.8764, 0.2963], ["Ge", 0.6264, 0.1236, 0.2963], ["Ge", 0.8736, 0.3764, 0.2963], ["Ge", 0.6264, 0.6236, 0.2963], ["Ge", 0.8736, 0.8764, 0.2963], ["Ge", 0.0014, 0.9986, 0.253], ["Ge", 0.2486, 0.2514, 0.253], ["Ge", 0.0014, 0.4986, 0.253], ["Ge", 0.2486, 0.7514, 0.253], ["Ge", 0.5014, 0.9986, 0.253], ["Ge", 0.7486, 0.2514, 0.253], ["Ge", 0.5014, 0.4986, 0.253], ["Ge", 0.7486, 0.7514, 0.253], ["Ge", 0.3736, 0.1236, 0.2107], ["Ge", 0.3736, 0.6236, 0.2107], ["Ge", 0.8736, 0.1236, 0.2107], ["Ge", 0.8736, 0.6236, 0.2107], ["Si", 0.1264, 0.3764, 0.2107], ["Si", 0.1264, 0.8764, 0.2107], ["Si", 0.6264, 0.3764, 0.2107], ["Si", 0.6264, 0.8764, 0.2107], ["Si", 0.2486, 0.9986, 0.1693], ["Si", 0.2486, 0.4986, 0.1693], ["Si", 0.7486, 0.9986, 0.1693], ["Si", 0.7486, 0.4986, 0.1693], ["Ge", 0.0014, 0.2514, 0.1693], ["Ge", 0.0014, 0.7514, 0.1693], ["Ge", 0.5014, 0.2514, 0.1693], ["Ge", 0.5014, 0.7514, 0.1693], ["Ge", 0.1264, 0.1236, 0.127], ["Ge", 0.3736, 0.3764, 0.127], ["Ge", 0.1264, 0.6236, 0.127], ["Ge", 0.3736, 0.8764, 0.127], ["Ge", 0.6264, 0.1236, 0.127], ["Ge", 0.8736, 0.3764, 0.127], ["Ge", 0.6264, 0.6236, 0.127], ["Ge", 0.8736, 0.8764, 0.127], ["Ge", 0.0191, 0.9813, 0.0865], ["Ge", 0.2518, 0.243, 0.0804], ["Ge", 0.0007, 0.5001, 0.0835], ["Ge", 0.2599, 0.7482, 0.0839], ["Ge", 0.4986, 0.997, 0.0809], ["Ge", 0.7592, 0.2333, 0.0845], ["Ge", 0.5158, 0.4868, 0.0814], ["Ge", 0.7534, 0.7508, 0.082], ["Ge", 0.3703, 0.1088, 0.0323], ["Ge", 0.3908, 0.6223, 0.0413], ["Ge", 0.8767, 0.0827, 0.0446], ["Ge", 0.8859, 0.6304, 0.0384], ["Si", 0.1289, 0.3796, 0.042], ["Si", 0.1613, 0.8907, 0.0431], ["Si", 0.6402, 0.3459, 0.0392], ["Si", 0.6276, 0.874, 0.0394], ["Si", 0.2657, 0.0356, 0.9683], ["Si", 0.2397, 0.5258, 0.005], ["Si", 0.7539, 0.9735, 0.9933], ["Si", 0.7727, 0.528, 0.9875], ["Ge", 0.9676, 0.2563, 0.015], ["Ge", 0.0475, 0.7457, 0.0069], ["Ge", 0.4822, 0.2705, 0.9979], ["Ge", 0.5458, 0.7197, 0.995], ["O", 0.5193, 0.6815, 0.6838], ["O", 0.5988, 0.0792, 0.6629], ["Si", 0.0125, 0.8301, 0.5078], ["O", 0.1021, 0.1932, 0.8914], ["O", 0.5318, 0.1821, 0.9029], ["Si", 0.8271, 0.1552, 0.9329], ["Si", 0.8273, 0.0747, 0.5589], ["Mg", 0.347, 0.2611, 0.8071], ["O", 0.7512, 0.2636, 0.9155], ["O", 0.6834, 0.1995, 0.844], ["O", 0.7587, 0.3359, 0.616], ["Si", 0.5258, 0.4373, 0.8352], ["Si", 0.5279, 0.2067, 0.6597], ["Mg", 0.8342, 0.5927, 0.528], ["Si", 0.8442, 0.5472, 0.6731], ["O", 0.1671, 0.7021, 0.4314], ["O", 0.8273, 0.5058, 0.861], ["Si", 0.6486, 0.642, 0.7983], ["O", 0.9805, 0.9447, 0.6807], ["O", 0.7481, 0.2052, 0.468], ["Si", 0.1945, 0.1008, 0.7479], ["O", 0.8377, 0.4928, 0.4789], ["Si", 0.3206, 0.4259, 0.742], ["O", 0.1451, 0.1181, 0.9691], ["O", 0.8349, 0.0056, 0.7375], ["O", 0.1341, 0.3463, 0.95], ["Si", 0.5099, 0.327, 0.517], ["Mg", 0.8333, 0.025, 0.6544], ["O", 0.6703, 0.8634, 0.6688], ["O", 0.1417, 0.6229, 0.9916], ["Mg", 0.1574, 0.1255, 0.8422], ["O", 0.6482, 0.5983, 0.9875], ["O", 0.2628, 0.4017, 0.6966], ["O", 0.4855, 0.463, 0.502], ["O", 0.9198, 0.5973, 0.7102], ["O", 0.5799, 0.7331, 0.6098], ["Si", 0.1219, 0.552, 0.7918], ["Si", 0.1202, 0.2376, 0.599], ["Si", 0.2637, 0.2677, 0.679], ["O", 0.3358, 0.1476, 0.855], ["O", 0.3631, 0.7751, 0.734], ["Si", 0.6899, 0.8049, 0.9235], ["O", 0.89, 0.1822, 0.5377], ["Si", 0.4638, 0.6703, 0.7291], ["O", 0.0857, 0.8688, 0.6155], ["O", 0.6019, 0.0324, 0.5022], ["Si", 0.0956, 0.8615, 0.6635], ["O", 0.771, 0.8707, 0.9591], ["Si", 0.716, 0.0329, 0.7643], ["O", 0.6652, 0.8898, 0.8846], ["O", 0.2131, 0.2757, 0.6332], ["O", 0.6828, 0.6038, 0.5524], ["Si", 0.6776, 0.9076, 0.5095], ["O", 0.7639, 0.5607, 0.7868], ["Si", 0.5831, 0.6966, 0.5619], ["O", 0.8779, 0.8722, 0.8557], ["O", 0.9327, 0.3266, 0.4414], ["O", 0.702, 0.1751, 0.766], ["O", 0.3119, 0.4793, 0.9656], ["O", 0.5953, 0.0804, 0.4261], ["O", 0.4428, 0.9266, 0.6832], ["O", 0.3144, 0.6174, 0.4829], ["Si", 0.6182, 0.1371, 0.4698], ["O", 0.0736, 0.02, 0.7484], ["O", 0.135, 0.7492, 0.5069], ["O", 0.3874, 0.8781, 0.434], ["O", 0.0757, 0.7292, 0.68], ["O", 0.9061, 0.7436, 0.5172], ["O", 0.2451, 0.3083, 0.4789], ["O", 0.7679, 0.693, 0.9073], ["Si", 0.703, 0.2715, 0.8021], ["Si", 0.7554, 0.2998, 0.6717], ["O", 0.7035, 0.7545, 0.8209], ["Si", 0.6587, 0.2556, 0.5877], ["O", 0.947, 0.2185, 0.9554], ["O", 0.1134, 0.6456, 0.7545], ["O", 0.7158, 0.9772, 0.8086], ["Si", 0.6264, 0.725, 0.6552], ["O", 0.4004, 0.546, 0.7369], ["Si", 0.3875, 0.179, 0.8985], ["O", 0.8774, 0.0604, 0.9019], ["O", 0.3407, 0.3079, 0.9142], ["O", 0.6095, 0.9782, 0.7365], ["O", 0.1171, 0.0935, 0.5975], ["O", 0.7408, 0.0972, 0.9674], ["O", 0.8017, 0.4204, 0.6909], ["Si", 0.6381, 0.2627, 0.8851], ["O", 0.995, 0.9035, 0.4646], ["O", 0.6104, 0.6407, 0.4397], ["O", 0.9029, 0.0117, 0.5978], ["O", 0.741, 0.64, 0.6608], ["O", 0.5558, 0.5772, 0.828], ["O", 0.2053, 0.497, 0.8945], ["O", 0.1584, 0.2787, 0.5541], ["Si", 0.0437, 0.9759, 0.5863], ["O", 0.5983, 0.8224, 0.5371], ["O", 0.993, 0.2979, 0.6099], ["O", 0.9968, 0.6124, 0.8953], ["O", 0.02, 0.7989, 0.9574], ["Si", 0.9639, 0.9485, 0.7317], ["O", 0.1904, 0.7313, 0.9032], ["O", 0.7107, 0.1225, 0.5842], ["O", 0.3053, 0.0049, 0.7445], ["O", 0.6321, 0.3168, 0.5443], ["Si", 0.7402, 0.8752, 0.8424], ["O", 0.1559, 0.6232, 0.8327], ["O", 0.214, 0.4537, 0.7754], ["O", 0.2791, 0.4718, 0.5392], ["O", 0.5975, 0.3672, 0.7983], ["O", 0.527, 0.2467, 0.4771], ["Si", 0.0177, 0.693, 0.7233], ["O", 0.3944, 0.2049, 0.6738], ["O", 0.1244, 0.1174, 0.4459], ["Si", 0.0888, 0.2149, 0.9369], ["Si", 0.2635, 0.3314, 0.5271], ["Si", 0.9619, 0.9837, 0.8695], ["Si", 0.5786, 0.9603, 0.6896], ["O", 0.5971, 0.3975, 0.8769], ["Si", 0.8578, 0.581, 0.9015], ["Si", 0.8969, 0.4004, 0.6004], ["O", 0.3518, 0.0821, 0.9332], ["O", 0.6157, 0.2983, 0.6827], ["Si", 0.172, 0.6449, 0.4761], ["O", 0.7456, 0.397, 0.0075], ["O", 0.9582, 0.8101, 0.7439], ["Si", 0.1355, 0.6155, 0.881], ["O", 0.0461, 0.9357, 0.5405], ["O", 0.2198, 0.9048, 0.6812], ["O", 0.838, 0.5083, 0.9443], ["O", 0.8291, 0.3405, 0.8032], ["O", 0.3922, 0.4007, 0.8362], ["O", 0.1857, 0.1775, 0.7063], ["Si", 0.3837, 0.5561, 0.5205], ["O", 0.9123, 0.5117, 0.6312], ["O", 0.829, 0.183, 0.6728], ["O", 0.4479, 0.6472, 0.5503], ["O", 0.578, 0.6876, 0.7585], ["O", 0.9906, 0.4988, 0.8005], ["O", 0.794, 0.96, 0.5321], ["O", 0.0087, 0.0501, 0.8315], ["O", 0.0826, 0.5301, 0.4744], ["O", 0.2041, 0.1739, 0.7884], ["O", 0.5373, 0.2487, 0.6127], ["Si", 0.2502, 0.4076, 0.9284], ["Mg", 0.8596, 0.3263, 0.5069], ["Si", 0.8543, 0.4789, 0.8133], ["O", 0.0742, 0.9334, 0.8962], ["Si", 0.3309, 0.9004, 0.7126], ["O", 0.3935, 0.2755, 0.5396], ["O", 0.3883, 0.3089, 0.7536], ["O", 0.2329, 0.9001, 0.9555], ["Si", 0.1279, 0.8391, 0.9276], ["O", 0.5613, 0.7749, 0.9443], ["O", 0.7141, 0.8511, 0.4663], ["O", 0.8863, 0.4366, 0.5547]]}, "structure_after_r2scan": {"lattice_angstrom": [[11.229, 0.0, 0.0], [0.0, 11.229, 0.0], [0.0, 0.0, 33.164]], "sites_fractional": [["Ge", 0.0288, 0.0052, 0.4249], ["Ge", 0.182, 0.2588, 0.4305], ["Ge", 0.9302, 0.5081, 0.4456], ["Ge", 0.2786, 0.787, 0.4093], ["Ge", 0.4664, 0.9908, 0.4067], ["Ge", 0.7923, 0.2674, 0.4195], ["Ge", 0.5311, 0.5322, 0.4153], ["Ge", 0.7016, 0.7674, 0.4259], ["Ge", 0.3456, 0.152, 0.3835], ["Ge", 0.368, 0.6167, 0.3774], ["Ge", 0.8803, 0.1088, 0.3813], ["Ge", 0.8676, 0.6426, 0.3902], ["Si", 0.0932, 0.4026, 0.3828], ["Si", 0.136, 0.8959, 0.3739], ["Si", 0.6438, 0.3799, 0.3809], ["Si", 0.6114, 0.8784, 0.3722], ["Si", 0.2558, 0.0164, 0.3356], ["Si", 0.2401, 0.4877, 0.3389], ["Si", 0.7489, 0.9986, 0.3375], ["Si", 0.7577, 0.5122, 0.3406], ["Ge", 0.0036, 0.2505, 0.34], ["Ge", 0.003, 0.7546, 0.3414], ["Ge", 0.501, 0.2549, 0.3415], ["Ge", 0.4978, 0.742, 0.3352], ["Ge", 0.1264, 0.1236, 0.2963], ["Ge", 0.3736, 0.3764, 0.2963], ["Ge", 0.1264, 0.6236, 0.2963], ["Ge", 0.3736, 0.8764, 0.2963], ["Ge", 0.6264, 0.1236, 0.2963], ["Ge", 0.8736, 0.3764, 0.2963], ["Ge", 0.6264, 0.6236, 0.2963], ["Ge", 0.8736, 0.8764, 0.2963], ["Ge", 0.0014, 0.9986, 0.253], ["Ge", 0.2486, 0.2514, 0.253], ["Ge", 0.0014, 0.4986, 0.253], ["Ge", 0.2486, 0.7514, 0.253], ["Ge", 0.5014, 0.9986, 0.253], ["Ge", 0.7486, 0.2514, 0.253], ["Ge", 0.5014, 0.4986, 0.253], ["Ge", 0.7486, 0.7514, 0.253], ["Ge", 0.3736, 0.1236, 0.2107], ["Ge", 0.3736, 0.6236, 0.2107], ["Ge", 0.8736, 0.1236, 0.2107], ["Ge", 0.8736, 0.6236, 0.2107], ["Si", 0.1264, 0.3764, 0.2107], ["Si", 0.1264, 0.8764, 0.2107], ["Si", 0.6264, 0.3764, 0.2107], ["Si", 0.6264, 0.8764, 0.2107], ["Si", 0.2486, 0.9986, 0.1693], ["Si", 0.2486, 0.4986, 0.1693], ["Si", 0.7486, 0.9986, 0.1693], ["Si", 0.7486, 0.4986, 0.1693], ["Ge", 0.0014, 0.2514, 0.1693], ["Ge", 0.0014, 0.7514, 0.1693], ["Ge", 0.5014, 0.2514, 0.1693], ["Ge", 0.5014, 0.7514, 0.1693], ["Ge", 0.1264, 0.1236, 0.127], ["Ge", 0.3736, 0.3764, 0.127], ["Ge", 0.1264, 0.6236, 0.127], ["Ge", 0.3736, 0.8764, 0.127], ["Ge", 0.6264, 0.1236, 0.127], ["Ge", 0.8736, 0.3764, 0.127], ["Ge", 0.6264, 0.6236, 0.127], ["Ge", 0.8736, 0.8764, 0.127], ["Ge", 0.0169, 0.9822, 0.0867], ["Ge", 0.2509, 0.2476, 0.0819], ["Ge", 0.9936, 0.5052, 0.0845], ["Ge", 0.2552, 0.7512, 0.085], ["Ge", 0.4892, 0.0048, 0.0809], ["Ge", 0.7572, 0.2366, 0.0838], ["Ge", 0.5134, 0.4888, 0.0819], ["Ge", 0.7487, 0.7554, 0.0833], ["Ge", 0.3721, 0.1336, 0.0308], ["Ge", 0.3853, 0.6254, 0.0431], ["Ge", 0.8743, 0.0835, 0.0436], ["Ge", 0.8794, 0.6382, 0.0397], ["Si", 0.1276, 0.3882, 0.045], ["Si", 0.1611, 0.8967, 0.0437], ["Si", 0.6367, 0.3495, 0.0387], ["Si", 0.6218, 0.8823, 0.042], ["Si", 0.2402, 0.0675, 0.9728], ["Si", 0.2311, 0.5354, 0.0065], ["Si", 0.738, 0.9883, 0.9941], ["Si", 0.7632, 0.5398, 0.9899], ["Ge", 0.0114, 0.227, 0.0178], ["Ge", 0.0402, 0.7538, 0.0115], ["Ge", 0.4791, 0.2953, 0.9941], ["Ge", 0.536, 0.7289, 0.9995], ["O", 0.4835, 0.6974, 0.6835], ["O", 0.5555, 0.0963, 0.6627], ["Si", 0.9908, 0.8414, 0.5077], ["O", 0.0784, 0.2034, 0.8934], ["O", 0.4959, 0.2071, 0.902], ["Si", 0.7922, 0.1843, 0.9356], ["Si", 0.7949, 0.0863, 0.5602], ["Mg", 0.3116, 0.2785, 0.8072], ["O", 0.707, 0.2917, 0.9221], ["O", 0.6605, 0.2325, 0.8473], ["O", 0.7194, 0.3498, 0.6175], ["Si", 0.4901, 0.4603, 0.836], ["Si", 0.4847, 0.2227, 0.6589], ["Mg", 0.8067, 0.6069, 0.5287], ["Si", 0.805, 0.5627, 0.6749], ["O", 0.1519, 0.7181, 0.4326], ["O", 0.8004, 0.5222, 0.8634], ["Si", 0.6119, 0.6651, 0.7992], ["O", 0.9418, 0.9657, 0.6827], ["O", 0.7281, 0.2237, 0.4681], ["Si", 0.1558, 0.1153, 0.7491], ["O", 0.8134, 0.5037, 0.4808], ["Si", 0.2838, 0.4441, 0.7425], ["O", 0.1174, 0.1651, 0.975], ["O", 0.7984, 0.0245, 0.743], ["O", 0.0968, 0.3827, 0.9453], ["Si", 0.481, 0.3341, 0.5155], ["Mg", 0.8043, 0.0522, 0.6535], ["O", 0.6311, 0.8817, 0.6711], ["O", 0.132, 0.6316, 0.9942], ["Mg", 0.1262, 0.139, 0.8428], ["O", 0.637, 0.6075, 0.9914], ["O", 0.2202, 0.417, 0.6984], ["O", 0.4605, 0.4718, 0.5022], ["O", 0.8827, 0.6067, 0.7126], ["O", 0.549, 0.7536, 0.6102], ["Si", 0.0905, 0.5791, 0.7922], ["Si", 0.0844, 0.2543, 0.5988], ["Si", 0.2214, 0.2839, 0.68], ["O", 0.3027, 0.1641, 0.8548], ["O", 0.3299, 0.7902, 0.736], ["Si", 0.6617, 0.8217, 0.925], ["O", 0.8557, 0.1925, 0.538], ["Si", 0.43, 0.6857, 0.729], ["O", 0.0542, 0.8887, 0.6175], ["O", 0.5826, 0.0507, 0.5031], ["Si", 0.0553, 0.8793, 0.6654], ["O", 0.7487, 0.8919, 0.9578], ["Si", 0.6756, 0.0571, 0.7666], ["O", 0.6225, 0.9062, 0.8873], ["O", 0.1698, 0.2958, 0.6346], ["O", 0.6579, 0.6254, 0.5541], ["Si", 0.6489, 0.9209, 0.5105], ["O", 0.7322, 0.5886, 0.7904], ["Si", 0.5537, 0.7139, 0.5625], ["O", 0.8313, 0.9011, 0.8567], ["O", 0.9186, 0.3423, 0.4422], ["O", 0.6671, 0.1997, 0.7685], ["O", 0.2938, 0.4891, 0.9656], ["O", 0.5859, 0.0865, 0.4265], ["O", 0.4038, 0.9441, 0.6854], ["O", 0.292, 0.6281, 0.4838], ["Si", 0.6007, 0.1511, 0.469], ["O", 0.0369, 0.0316, 0.7508], ["O", 0.1144, 0.7623, 0.5081], ["O", 0.3839, 0.88, 0.4362], ["O", 0.0264, 0.7463, 0.6796], ["O", 0.8847, 0.7538, 0.5162], ["O", 0.2149, 0.3229, 0.479], ["O", 0.7402, 0.7117, 0.9078], ["Si", 0.6733, 0.2977, 0.804], ["Si", 0.7098, 0.3187, 0.6731], ["O", 0.6577, 0.782, 0.8214], ["Si", 0.6233, 0.2663, 0.5883], ["O", 0.9176, 0.2398, 0.9554], ["O", 0.0781, 0.669, 0.754], ["O", 0.664, 0.0054, 0.8116], ["Si", 0.592, 0.7447, 0.656], ["O", 0.3667, 0.5612, 0.736], ["Si", 0.3515, 0.2039, 0.8978], ["O", 0.8272, 0.0976, 0.8996], ["O", 0.3012, 0.3339, 0.9101], ["O", 0.5718, 0.0052, 0.7373], ["O", 0.0886, 0.1102, 0.5967], ["O", 0.7172, 0.117, 0.9716], ["O", 0.7503, 0.441, 0.6927], ["Si", 0.604, 0.2914, 0.8875], ["O", 0.9769, 0.9151, 0.4647], ["O", 0.599, 0.6505, 0.4401], ["O", 0.8754, 0.0291, 0.5988], ["O", 0.709, 0.6623, 0.662], ["O", 0.5176, 0.6005, 0.8285], ["O", 0.1862, 0.5425, 0.8968], ["O", 0.1269, 0.2983, 0.5547], ["Si", 0.0149, 0.9919, 0.5865], ["O", 0.5618, 0.8381, 0.5364], ["O", 0.953, 0.3061, 0.6099], ["O", 0.9697, 0.6414, 0.8941], ["O", 0.9984, 0.8071, 0.9629], ["Si", 0.9239, 0.9652, 0.7339], ["O", 0.1542, 0.7753, 0.9012], ["O", 0.6811, 0.1348, 0.5873], ["O", 0.2677, 0.0203, 0.7467], ["O", 0.6014, 0.3223, 0.5441], ["Si", 0.6931, 0.901, 0.844], ["O", 0.1285, 0.6538, 0.8321], ["O", 0.1808, 0.4784, 0.7764], ["O", 0.2564, 0.4822, 0.5403], ["O", 0.566, 0.3912, 0.8001], ["O", 0.5035, 0.2566, 0.4753], ["Si", 0.9759, 0.7092, 0.7238], ["O", 0.3516, 0.222, 0.6733], ["O", 0.1089, 0.1265, 0.4467], ["Si", 0.0539, 0.2484, 0.936], ["Si", 0.2349, 0.3436, 0.527], ["Si", 0.9152, 0.0111, 0.8719], ["Si", 0.5397, 0.9802, 0.6907], ["O", 0.5595, 0.4247, 0.8786], ["Si", 0.8334, 0.6025, 0.9025], ["Si", 0.8589, 0.4122, 0.6021], ["O", 0.3155, 0.1166, 0.9352], ["O", 0.5695, 0.3155, 0.6824], ["Si", 0.1509, 0.6589, 0.4769], ["O", 0.7417, 0.4069, 0.0089], ["O", 0.9142, 0.8254, 0.7442], ["Si", 0.1082, 0.6528, 0.8805], ["O", 0.0182, 0.9467, 0.5414], ["O", 0.1793, 0.914, 0.6851], ["O", 0.8231, 0.5299, 0.9454], ["O", 0.7991, 0.3671, 0.8027], ["O", 0.3578, 0.4192, 0.8359], ["O", 0.1458, 0.1904, 0.707], ["Si", 0.3606, 0.5654, 0.521], ["O", 0.8754, 0.5201, 0.6342], ["O", 0.7856, 0.2032, 0.6764], ["O", 0.4221, 0.656, 0.5517], ["O", 0.5453, 0.7027, 0.7578], ["O", 0.9601, 0.5271, 0.8027], ["O", 0.7623, 0.9658, 0.5366], ["O", 0.9769, 0.0664, 0.8343], ["O", 0.06, 0.5455, 0.4753], ["O", 0.1664, 0.1918, 0.7889], ["O", 0.4992, 0.2615, 0.6118], ["Si", 0.2212, 0.4381, 0.9268], ["Mg", 0.8303, 0.3396, 0.5082], ["Si", 0.824, 0.504, 0.815], ["O", 0.0096, 0.9604, 0.9051], ["Si", 0.2937, 0.9149, 0.715], ["O", 0.3642, 0.2825, 0.538], ["O", 0.3513, 0.3265, 0.7539], ["O", 0.1892, 0.9418, 0.9562], ["Si", 0.0873, 0.8692, 0.9307], ["O", 0.5403, 0.7854, 0.9489], ["O", 0.6906, 0.8634, 0.4682], ["O", 0.8496, 0.4496, 0.5567]]}, "definitions": "The barrier for holes is the channel's valence edge less the insulator's, and that for electrons is the insulator's conduction edge less the channel's. By our own rule, the glass's valence edge passes over one filled level for every 20 anions, which in oxides usually puts it 0.2 to 0.7 eV under the highest, and with nitrogen can put it further. Its conduction edge passes over up to as many empty levels that are spread over fewer than ten atoms.", "run_times": ["r²SCAN and HSE06 on the channel's crystal in our DFT code (8 atoms): 227 s on 16 vCPUs (AMD EPYC).", "melt, quench and vibrations of the glass with PET-MAD, 6 runs (116 atoms): 1,085 to 1,237 s each on 4 vCPUs (Intel Xeon).", "r²SCAN relaxation of the glass in our DFT code, 6 runs (116 atoms): 180 to 485 s each on 16 vCPUs (AMD EPYC, Intel Xeon).", "levels of the glass in our DFT code, once with HSE06 and twice with dielectric-dependent PBE0, 6 runs (116 atoms): 208 to 313 s each on 16 vCPUs (AMD EPYC).", "melt and quench of the insulator on the channel with PET-MAD, 10 runs (243 atoms): 544 to 1,040 s each on 16 vCPUs (AMD EPYC, Intel Xeon).", "r²SCAN relaxation of the stack in our DFT code, 10 runs (243 atoms): 198 to 669 s each on 16 vCPUs (AMD EPYC, Intel Xeon)."]}